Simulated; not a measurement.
{"formula": "Sc3Au2Hg3", "space_group": "P-62m", "property": "electric field gradients and quadrupole couplings", "method": {"name": "r²SCAN", "program": "dft", "known_error": "These runs use's own PAW data, which differ from the ground state's."}, "notes": ["The gradients are for atoms at rest. Vzz is the tensor's principal value of largest size. A coupling is the size of eQVzz/h, for the isotope's tabulated quadrupole moment Q (Stone, IAEA, INDC(NDS)-0833, 2021).", "Spin–orbit coupling is left out, which can move the gradients at and beside Au and Hg. In our tests it moved some heavy elements' by next to nothing, and Bi's in Bi₂Se₃ by over half.", "We haven't compared a gradient at Hg with measurement, so the known error doesn't cover it."], "caution": "Some of these results are doubtful; see the notes after them.", "structure": {"cell": {"a": 7.499, "c": 3.388}, "sites": [["Sc", "3f", 0.4097, 0, 0], ["Au", "2d", "1/3", "2/3", 0.5], ["Hg", "3g", 0.7681, 0, 0.5]], "relaxed_in": "r²SCAN", "starting_structure": "a calculated one from the Alexandria database"}, "values": {"sites": {"Sc": {"Vzz_1e21_V_per_m2": 2.95, "asymmetry": 0.74, "isotope": "45Sc", "quadrupole_coupling_size_MHz": 15.7, "highest_NQR_line_MHz": 3.17}, "Au": {"Vzz_1e21_V_per_m2": 10.4, "asymmetry": 0.0, "Vzz_axis": "along c", "isotope": "197Au", "quadrupole_coupling_size_MHz": 138, "highest_NQR_line_MHz": 68.9}, "Hg": {"Vzz_1e21_V_per_m2": -22.9, "asymmetry": 0.97, "isotope": "201Hg", "quadrupole_coupling_size_MHz": 214, "highest_NQR_line_MHz": 123}}}, "ground_state": {"method": "r²SCAN", "program": "dft", "energy_above_hull_meV_per_atom": 0, "magnetic_order": "none"}, "notes_on_the_results": {"notes": ["By Löwdin's projections in the DFT code, Au's d orbitals hold 9.59 electrons, and dxy + dx²−y² − (dxz + dyz)/2 − dz² is −0.02, with z along the axis of Vzz. These counts move charge from anions to cations, so they compare only between sites with like neighbours, and to about 0.03 electron. A positive imbalance makes Vzz more positive, but uneven p orbitals, which aren't counted, often outweigh it.", "The gradient at Au is less sure than the known error says. Those of linear gold(I) were 11 to 38% too small, and those of square-planar gold(III) up to 1.9 mm/s off, most of all where the measured one is near zero.", "At Sc and Hg, a coarser mesh of k-points may change the gradient by up to a quarter, or by 0.04 × 10²¹ V/m² where it is small.", "Where the asymmetry is near 1, Vzz's sign and axis say little."]}, "run_times": {"this_property": ["r²SCAN single point with electric field gradients (8 atoms, 2,904 k-points): 2.1 min on 4 vCPUs (Intel Xeon).", "r²SCAN single point with electric field gradients on a coarser k-mesh as a check (8 atoms, 1,539 k-points): 66 s on 4 vCPUs (Intel Xeon).", "r²SCAN single point (8 atoms, 735 k-points): 45 s on 4 vCPUs (Intel Xeon).", "Together these used 16 vCPU-minutes."]}}